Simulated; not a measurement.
{"formula": "GaAs", "space_group": "F-43m", "property": "point defect", "of": {"defect": "interstitial W"}, "method": {"name": "DD-RSH-CAM supercell at one k-point, with the atoms relaxed from where r²SCAN left them after a search in PBEsol, and corrected for its size, with r²SCAN's changes of energy in a larger supercell of 128 atoms", "program": "VASP 6.6.1, with our DFT code for the band gap and the permittivities, and pydefect 0.10.1 for the correction", "known_error": "Only four levels of V to Ni in semiconductors were checked, which were 0.5 eV from measured ones on average and up to 1.2; those tests had no larger supercell, no relaxation in the hybrid and no 4d or 5d guest. This method failed a later check on impurities of many sorts, though it would have passed without the cases in Ge. It missed 6 of 24 measured levels, and we allowed at most a fifth. With each missed one put at a band edge, it was off by 19% of the gap on average, and a guess of mid-gap by 28%. That leaves out 82 more, which it hadn't settled or hadn't been run for. Of the 17 in hosts other than Ge it missed 3, and was off by 14%, against that guess's 25%."}, "notes": ["Where W has a partly filled d or f shell, its levels are less sure, since its starting structures and spins come from semilocal functionals, and a hybrid too can misplace such a shell.", "Each charge's spin was chosen at a k-point that splits degenerate levels, and in PBEsol unless another came close there, so a higher one may be the true one. Only its likeliest places were calculated, so a lower one may have been missed. Only the nearest neighbours are listed, so longer bonds may be left out.", "Spin–orbit coupling is left out, though it is strong in the 5d shell of W, so any level or spin that involves that shell is less sure."], "values": {"host_band_gap_eV": 1.53, "stable_charges": [2, 1, 0], "transition_levels": [{"charges": "+2/+1", "above_valence_band_eV": 0.54, "below_conduction_band_eV": 0.98}, {"charges": "+1/0", "above_valence_band_eV": 1.01, "below_conduction_band_eV": 0.51}], "capture_of_a_carrier": {"charge_before": 2, "captures": "electron", "zero_phonon_line_eV": 0.98, "relaxation_energy_eV": 0.12, "mean_phonon_energy_meV": 25, "huang_rhys_factor": 4.9, "classical_barrier_to_nonradiative_capture_eV": 1.53, "emission_peak_if_radiative_eV": 0.86, "emission_width_at_300_K_eV": 0.19}}, "structure": {"cell": {"a": 5.666}, "sites": [["Ga", "4a", 0, 0, 0], ["As", "4c", 0.25, 0.25, 0.25]], "relaxed_in": "r²SCAN", "starting_structure": "a measured one from the Crystallography Open Database"}, "ground_state": {"method": "r²SCAN", "program": "our DFT code", "energy_above_hull_meV_per_atom": 0, "magnetic_order": "none"}, "notes_on_the_results": {"notes": ["Charges from +6 to −4 were calculated, in a supercell of 54 atoms whose images lie 12.0 Å apart. There, at one mean-value k-point, away from Γ, VASP relaxed 42 defect structures with PBEsol, and then, with r²SCAN, the best at each charge that the defect held. A relaxation stops, often at its first step in the second functional, once it is predicted to gain under 4 meV more in the first or 8 meV in the second, and that gain is counted. One that runs out of steps may have up to 50 meV left. The size correction (after Kumagai and Oba) uses a static permittivity of 13.6.", "VASP then relaxed the perfect cell and eleven of the defect's structures in DD-RSH-CAM, on the same lattice. The perfect cell's atoms hardly moved. The valence-band top is the perfect cell's highest level, moved by r²SCAN's step from its k-point to the true top, and the gap of 1.5 eV is DD-RSH-CAM's by our DFT code. DD-RSH-CAM's share of exact exchange falls from 100% at short range to 9% at long range, which is the inverse of the crystal's electronic permittivity, and is half way between at 0.4 Å.", "With r²SCAN, VASP also relaxed the states that are stable or nearly so in a larger supercell, of 128 atoms whose images lie 16.0 Å apart, and corrected them likewise. That changed their energies by −0.05 eV at +2, −0.03 eV at +1 and −0.08 eV at 0. DD-RSH-CAM wasn't run in that cell, and its energies at those charges are given the same changes.", "As the Fermi level rises through the gap, the defect's charge goes from +2 to +1, then 0. (+2/+1) lies 0.54 eV above the valence-band top and 0.98 eV below the conduction-band bottom. (+1/0) lies 1.01 eV above the valence-band top and 0.51 eV below the conduction-band bottom. No negative state was found to be stable in the gap.", "Counting from the valence-band top, the study from r²SCAN's energies, in HSE06's gap of 1.4 eV, has (+2/+1) at 0.36 eV; (+1/0) at 0.85 eV. That puts (+2/+1) 0.99 eV and (+1/0) 0.50 eV below HSE06's conduction-band bottom.", "At a charge of +2, with two unpaired electrons and 86% of the atoms' spin on one W, it has 4 Ga at 2.59 to 2.70 Å and 6 As at 2.79 to 2.89 Å. At a charge of +1, with one unpaired electron and 82% of the atoms' spin on one W, it has 4 Ga at 2.54 to 2.70 Å and 6 As at 2.75 to 2.85 Å. At a charge of 0, it has 4 Ga at 2.54 to 2.60 Å and 6 As at 2.82 to 2.86 Å.", "The defect's own relaxation in DD-RSH-CAM gained 0.01 eV at +6, 0.01 eV at +5, 0.02 eV at +4, 0.06 eV at +3, 0.03 eV at +2, 0.02 eV at +1, 0.02 eV at 0, 0.03 eV at −1, 0.03 eV at −2, 0.03 eV at −3 and 0.04 eV at −4.", "At a charge of +2 the defect can capture an electron from the conduction-band bottom, which frees 0.98 eV. The atoms then move, by 1.9 amu^½ Å in mass-weighted distance, and give 0.12 eV to phonons, so the emission peaks at 0.86 eV. By the forces that set off that motion, the phonons' mean energy is 25 meV, and so the Huang–Rhys factor is 4.9. That makes the band 0.13 eV wide at half its height in the cold, and 0.19 eV at 300 K. The two states' parabolas cross 1.5 eV up, which is the classical barrier to capture without light. Any error in DD-RSH-CAM's gap passes into these energies. Stiff modes rule the phonons' mean energy, so the Huang–Rhys factor is a lower bound. This isn't the light of a transition within W's own d or f shells, which wasn't calculated. This hybrid's light wasn't checked against measurement.", "The functionals r²SCAN, HSE06 and DD-RSH-CAM agree that this defect can turn positive (a donor level), and that it is stable at a charge of +2, +1 and 0. A level counts here however deep it is, and needn't dope the crystal. Of the levels that can be compared, (+1/0) differs most: r²SCAN, HSE06 and DD-RSH-CAM put it 63%, 73% and 66% of the way up their gaps, and differ by 10% of the gap. These results aren't independent: each hybrid starts from r²SCAN's structures and spins and tries no other charge, and r²SCAN takes HSE06's band edges.", "Across a series of dopants between the atoms in this crystal, r²SCAN, HSE06 and DD-RSH-CAM mostly agree on the trend of the levels that all three give as values. Among 16 dopants, 66 pairs of those levels have the same charges and lie at least 5% of the gap apart in some functional, and all three put 65 of these pairs in the same order. That leaves out any level that one of them doesn't settle, on which they may agree less. On whether a dopant can turn positive, negative, both or neither anywhere in the gap, they agree for 18 of the 18 whose stable charges all three give.", "The remaining notes are on the crystal's structure and ground state.", "At its size, the gap in r²SCAN is typically 20 to 40% too narrow, by our tests, and can be under half the real one."]}, "run_times": {"this_property": ["Our DFT code, r²SCAN DFPT permittivity and Born charges with their ground state (2 atoms, 8×8×8 k-mesh, further k-points of its own for the field's response): 8 s on 4 vCPUs (Intel Xeon).", "Our DFT code, RPA@r²SCAN dielectric matrix at one q-point with its ground state (2 atoms, 2×2×2 k-mesh, 408 empty bands, 150 eV screening cutoff): 3 s on 4 vCPUs (Intel Xeon).", "Our DFT code, DD-RSH-CAM single point (2 atoms, 7×7×7 k-mesh): 7 s on 16 vCPUs (Intel Xeon).", "Our DFT code, DD-RSH-CAM's screened stand-in single point with band energies (2 atoms, 7×7×7 k-mesh, bands at 1 k-point): 9 s on 16 vCPUs (Intel Xeon).", "Our DFT code, r²SCAN single point (2 atoms, 6×6×6 k-mesh): 3 s on 4 vCPUs (AMD EPYC).", "Our DFT code, HSE06 single point with band energies (2 atoms, 7×7×7 k-mesh, bands at 1 k-point): 8 s on 16 vCPUs (AMD EPYC).", "Our DFT code, r²SCAN single point with band energies (2 atoms, 7×7×7 k-mesh, bands at 4 k-points): 4 s on 4 vCPUs (AMD EPYC).", "Our DFT code, r²SCAN DFPT Γ-point phonons, permittivity and Born charges with their ground state (2 atoms, 8×8×8 k-mesh, further k-points of its own for the field's response): 16 s on 4 vCPUs (Intel Xeon).", "pydefect, finite-size charge corrections, 65 runs: 1 to 3 s each on 4 vCPUs (AMD EPYC), summing to 2.3 min.", "Its runs, timed or not, include those on the perfect crystal, and the semilocal search for the defect's structures."]}}